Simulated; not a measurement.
{"material": "amorphous Al₀.₉Si₀.₁N₁.₀₃ on GaN", "family": "amorphous insulators on GaN and silicon carbide", "design": {"channel": "GaN", "host": "Al", "guest": "Si", "share": 0.1, "nitrogen": 1}, "what": "one cell of amorphous Al₀.₉Si₀.₁N₁.₀₃", "formula": "Al59N67Si6", "method": "Quenched from the melt with the learned potential PET-MAD, which also gave the vibrations, and relaxed with its cell in r²SCAN (our DFT code). The gap with vibrations is from one snapshot, so its difference from the gap at rest is noisy. A gap is at Γ. It passes over one filled level for every 20 anions, and up to as many empty ones that are spread over fewer than ten atoms. Our DFT code is version 0.2.0, and VASP is version 6.6.1, in our patched build r10. PET-MAD gives forces in two ways, as the gradient of its energy and by a quicker direct prediction, which needn't agree with it. This cell was quenched with the gradient, and the glasses in the method's own check against measurements with the direct forces. The optical permittivity is from r²SCAN in VASP.", "check_against_measurements": {"summary": "Barriers for holes were compared with 18 photoemission values from three groups, mostly of simple oxides on GaN. A change of insulator within one group's values was 0.63 eV off, against 1.03 eV for predicting no change, but among the metal oxides alone it was hardly better than predicting no change. Barriers for electrons failed the same check (1.6 eV off, no better than no change), and oxynitrides, the interface's own dipole and the other properties are unchecked.", "properties": {"barrier for holes": {"bar": "missed, with an error in a change of 0.63 eV, where 0.5 was allowed and predicting no change gives 1.03", "least_change_taken_as_resolved": "0.65 eV"}}, "failed": {"barrier for electrons": "an error in a change of 1.63 eV, against a bar of 0.50 and 1.60 for predicting no change"}}, "known_limit": "Against 12 measured cases on GaN and SiC, ten of this method's conduction edges were within about 0.8 eV, as often high as low. MgO's was about 3 eV too low, and that of an oxide of Al and Ti 1.5 eV too high. So a change in the barrier for electrons between insulators was no better than predicting none.", "caveats": ["By our own rule, a cell is partly crystallised if its cations' strongest Bragg peak is over half a perfect crystal's. Glassy ones have 0.15 to 0.4 of it, and some lie between.", "The hybrid's gaps of these glasses can miss those of real films by about 2 eV either way. Silica's is 9.9 eV against a measured 8.9 (Afanas'ev and Stesmans, 2000), and MgO's barriers on GaN are 2.3 eV for holes and 0.1 for electrons, against a measured 1.2 and 2.8 (Supardan and colleagues, 2019)."], "quench_ps": 13.8, "partly_crystallised": false, "density_g_cm3": 3.095, "optical_permittivity_zz": 4.441, "gap_ev": {"r2scan": 3.003, "hse06": 3.779, "dielectric_dependent_pbe0": 4.313, "dielectric_dependent_pbe0_with_vibrations": 4.282}, "cations": {"Al": {"anions_around": 4.068, "median_bond_angstrom": 1.901}, "Si": {"anions_around": 4.0, "median_bond_angstrom": 1.757}}, "largest_force_left_ev_angstrom": 0.023, "structure_from_learned_potential": {"lattice_angstrom": [[11.304, 0.0, 0.0], [0.0, 11.304, 0.0], [0.0, 0.0, 11.304]], "sites_fractional": [["Al", 0.2373, 0.3991, 0.0876], ["Al", 0.9805, 0.4282, 0.7938], ["N", 0.1753, 0.4004, 0.8156], ["N", 0.7623, 0.4671, 0.4472], ["N", 0.6575, 0.607, 0.7929], ["N", 0.6263, 0.2097, 0.4572], ["Al", 0.1109, 0.996, 0.8994], ["Al", 0.2368, 0.8855, 0.0644], ["Al", 0.0181, 0.1486, 0.3831], ["N", 0.6117, 0.9838, 0.9681], ["N", 0.9854, 0.7584, 0.834], ["Al", 0.0672, 0.3856, 0.5292], ["N", 0.7496, 0.9756, 0.435], ["Al", 0.2972, 0.5089, 0.8595], ["N", 0.5882, 0.7313, 0.4084], ["N", 0.2146, 0.1183, 0.8667], ["Al", 0.3321, 0.3935, 0.4413], ["Si", 0.2792, 0.3679, 0.7022], ["Al", 0.6953, 0.9819, 0.132], ["N", 0.0921, 0.9773, 0.0679], ["N", 0.9481, 0.8915, 0.6092], ["N", 0.9789, 0.2601, 0.8076], ["N", 0.4817, 0.4512, 0.402], ["Al", 0.4362, 0.475, 0.2423], ["N", 0.5948, 0.3564, 0.63], ["N", 0.145, 0.6431, 0.2703], ["N", 0.9617, 0.2235, 0.0639], ["Al", 0.5, 0.7714, 0.5698], ["Al", 0.5652, 0.7314, 0.2423], ["N", 0.7416, 0.7414, 0.9913], ["Si", 0.8206, 0.2638, 0.7779], ["Al", 0.7475, 0.4906, 0.8696], ["Al", 0.2298, 0.1799, 0.5599], ["N", 0.8154, 0.874, 0.2042], ["N", 0.4714, 0.9972, 0.4885], ["Al", 0.8733, 0.8877, 0.3568], ["Al", 0.6169, 0.3843, 0.4659], ["Al", 0.9411, 0.7332, 0.5627], ["Al", 0.6852, 0.4806, 0.1463], ["Al", 0.3213, 0.9436, 0.526], ["N", 0.4915, 0.2259, 0.9796], ["N", 0.2055, 0.0268, 0.6063], ["Al", 0.5499, 0.2155, 0.1564], ["Al", 0.0371, 0.6355, 0.3887], ["N", 0.9485, 0.7215, 0.0924], ["Al", 0.0912, 0.6448, 0.1177], ["Al", 0.7408, 0.8982, 0.9194], ["Al", 0.4742, 0.2752, 0.7158], ["N", 0.4277, 0.6436, 0.197], ["Al", 0.8962, 0.6748, 0.9408], ["N", 0.0641, 0.2164, 0.5381], ["Al", 0.7508, 0.6449, 0.4215], ["Si", 0.9343, 0.8846, 0.7649], ["N", 0.1503, 0.1329, 0.2757], ["Al", 0.833, 0.4975, 0.6063], ["N", 0.8018, 0.6575, 0.5936], ["N", 0.7065, 0.6372, 0.2167], ["N", 0.2822, 0.3964, 0.2633], ["N", 0.236, 0.6376, 0.7789], ["N", 0.4559, 0.7411, 0.9295], ["N", 0.3302, 0.2295, 0.4398], ["Al", 0.6977, 0.7299, 0.6934], ["N", 0.5207, 0.6204, 0.604], ["Al", 0.4196, 0.9755, 0.1918], ["Al", 0.8908, 0.1247, 0.9411], ["Al", 0.7423, 0.1309, 0.3652], ["Al", 0.3655, 0.6549, 0.0422], ["Al", 0.4708, 0.1457, 0.4136], ["N", 0.9803, 0.0282, 0.8038], ["N", 0.2287, 0.434, 0.5704], ["Al", 0.5483, 0.508, 0.7053], ["Al", 0.9807, 0.1521, 0.677], ["N", 0.8019, 0.4066, 0.7415], ["Si", 0.2439, 0.74, 0.5076], ["N", 0.1052, 0.6803, 0.5416], ["Si", 0.7981, 0.7336, 0.1411], ["N", 0.0076, 0.9818, 0.3796], ["Al", 0.293, 0.719, 0.2778], ["Al", 0.9452, 0.8994, 0.0936], ["N", 0.4341, 0.1367, 0.2462], ["N", 0.6207, 0.8652, 0.6184], ["N", 0.7826, 0.8744, 0.7643], ["Al", 0.7724, 0.941, 0.6022], ["Al", 0.6108, 0.1356, 0.8969], ["Al", 0.8709, 0.3941, 0.3416], ["Al", 0.2763, 0.0168, 0.7573], ["N", 0.3417, 0.8022, 0.611], ["N", 0.3651, 0.9898, 0.0349], ["N", 0.3311, 0.6565, 0.4229], ["Al", 0.1001, 0.1456, 0.1186], ["Al", 0.5273, 0.994, 0.6622], ["N", 0.2104, 0.8808, 0.8404], ["N", 0.8262, 0.401, 0.1777], ["Al", 0.9479, 0.4088, 0.064], ["N", 0.6965, 0.1391, 0.1956], ["Al", 0.604, 0.6579, 0.9362], ["N", 0.577, 0.1413, 0.7173], ["N", 0.6327, 0.497, 0.9887], ["Al", 0.161, 0.9593, 0.3032], ["Al", 0.1363, 0.2562, 0.8879], ["N", 0.4117, 0.4285, 0.7678], ["N", 0.2192, 0.2438, 0.0518], ["N", 0.0918, 0.4728, 0.1096], ["Al", 0.4782, 0.602, 0.4524], ["N", 0.8104, 0.1751, 0.6471], ["Al", 0.4693, 0.914, 0.9334], ["N", 0.902, 0.7265, 0.3974], ["Al", 0.1363, 0.4769, 0.2696], ["Al", 0.5992, 0.9051, 0.401], ["N", 0.2041, 0.8702, 0.4382], ["N", 0.3546, 0.4871, 0.0113], ["Al", 0.0822, 0.9418, 0.5255], ["Al", 0.1432, 0.738, 0.8712], ["Si", 0.6651, 0.2157, 0.6115], ["N", 0.7557, 0.2087, 0.8985], ["N", 0.908, 0.5064, 0.9294], ["N", 0.9993, 0.4841, 0.6421], ["N", 0.2077, 0.7189, 0.0286], ["N", 0.2837, 0.8783, 0.2236], ["N", 0.0219, 0.458, 0.3848], ["N", 0.5646, 0.9016, 0.2295], ["Al", 0.8346, 0.232, 0.1743], ["Al", 0.5021, 0.396, 0.0069], ["N", 0.5477, 0.3812, 0.1708], ["Al", 0.1454, 0.567, 0.6537], ["Al", 0.3416, 0.7875, 0.7773], ["N", 0.425, 0.9488, 0.7767], ["N", 0.8797, 0.2233, 0.3384], ["Al", 0.337, 0.1448, 0.9828], ["N", 0.8422, 0.9868, 0.0089], ["Al", 0.2897, 0.2192, 0.2784], ["N", 0.3245, 0.2286, 0.6827]]}, "structure_after_r2scan": {"lattice_angstrom": [[11.173, 0.042, -0.15], [0.042, 11.103, 0.121], [-0.15, 0.121, 11.676]], "sites_fractional": [["Al", 0.2344, 0.3999, 0.0885], ["Al", 0.9781, 0.432, 0.7942], ["N", 0.1792, 0.4008, 0.8089], ["N", 0.7649, 0.4696, 0.4522], ["N", 0.6516, 0.6108, 0.7926], ["N", 0.6274, 0.2088, 0.4599], ["Al", 0.1158, 0.9977, 0.896], ["Al", 0.2333, 0.8868, 0.0738], ["Al", 0.0167, 0.1502, 0.3847], ["N", 0.6093, 0.9826, 0.9672], ["N", 0.987, 0.7568, 0.8376], ["Al", 0.0677, 0.3869, 0.5307], ["N", 0.7488, 0.9712, 0.4337], ["Al", 0.303, 0.5063, 0.8572], ["N", 0.5918, 0.7288, 0.4037], ["N", 0.2214, 0.1209, 0.865], ["Al", 0.3321, 0.3993, 0.4439], ["Si", 0.2817, 0.3659, 0.7021], ["Al", 0.6957, 0.9842, 0.1283], ["N", 0.0917, 0.982, 0.0604], ["N", 0.9504, 0.8909, 0.6116], ["N", 0.9791, 0.2609, 0.8128], ["N", 0.4829, 0.4461, 0.3951], ["Al", 0.4353, 0.4713, 0.2416], ["N", 0.5952, 0.3532, 0.6276], ["N", 0.1376, 0.6465, 0.2691], ["N", 0.9531, 0.2274, 0.0706], ["Al", 0.508, 0.7582, 0.572], ["Al", 0.5651, 0.731, 0.2397], ["N", 0.7424, 0.7437, 0.9849], ["Si", 0.8194, 0.2668, 0.777], ["Al", 0.746, 0.4899, 0.8703], ["Al", 0.2305, 0.1796, 0.5596], ["N", 0.8176, 0.8753, 0.2003], ["N", 0.4735, 0.9941, 0.4886], ["Al", 0.8716, 0.8862, 0.3527], ["Al", 0.6179, 0.3867, 0.4708], ["Al", 0.9459, 0.7323, 0.5618], ["Al", 0.6824, 0.483, 0.1408], ["Al", 0.3258, 0.94, 0.5306], ["N", 0.49, 0.2242, 0.9863], ["N", 0.2097, 0.0233, 0.6066], ["Al", 0.5463, 0.2152, 0.1593], ["Al", 0.0369, 0.6343, 0.3893], ["N", 0.9465, 0.7238, 0.0898], ["Al", 0.0898, 0.6474, 0.1179], ["Al", 0.7421, 0.9026, 0.9163], ["Al", 0.4777, 0.2714, 0.7105], ["N", 0.4225, 0.6426, 0.1982], ["Al", 0.8972, 0.6761, 0.9422], ["N", 0.0626, 0.2155, 0.5406], ["Al", 0.7486, 0.6476, 0.4405], ["Si", 0.9381, 0.8855, 0.7646], ["N", 0.1458, 0.1356, 0.2746], ["Al", 0.8341, 0.4973, 0.6084], ["N", 0.8054, 0.6614, 0.6003], ["N", 0.6988, 0.6401, 0.1993], ["N", 0.2802, 0.3951, 0.2582], ["N", 0.2383, 0.6392, 0.78], ["N", 0.4537, 0.7387, 0.9333], ["N", 0.3273, 0.2315, 0.4417], ["Al", 0.7104, 0.7337, 0.7046], ["N", 0.5292, 0.6018, 0.5857], ["Al", 0.4169, 0.9767, 0.1942], ["Al", 0.8883, 0.1336, 0.9468], ["Al", 0.7396, 0.1307, 0.3657], ["Al", 0.3642, 0.6542, 0.0432], ["Al", 0.4702, 0.146, 0.4158], ["N", 0.984, 0.0286, 0.8016], ["N", 0.2316, 0.4348, 0.5727], ["Al", 0.5515, 0.5047, 0.7022], ["Al", 0.9811, 0.1528, 0.6812], ["N", 0.8014, 0.4141, 0.7432], ["Si", 0.2483, 0.7353, 0.505], ["N", 0.1082, 0.6786, 0.5401], ["Si", 0.7948, 0.7356, 0.1332], ["N", 0.0077, 0.9807, 0.3827], ["Al", 0.2899, 0.7163, 0.277], ["Al", 0.9457, 0.9023, 0.0903], ["N", 0.4308, 0.1384, 0.2514], ["N", 0.624, 0.8575, 0.6198], ["N", 0.7851, 0.879, 0.7653], ["Al", 0.7754, 0.9338, 0.5968], ["Al", 0.6082, 0.1371, 0.9007], ["Al", 0.8688, 0.3991, 0.343], ["Al", 0.2788, 0.0237, 0.755], ["N", 0.3494, 0.7908, 0.6088], ["N", 0.3642, 0.9858, 0.0388], ["N", 0.3274, 0.6491, 0.4187], ["Al", 0.097, 0.1482, 0.1179], ["Al", 0.5305, 0.9861, 0.6654], ["N", 0.21, 0.8823, 0.8321], ["N", 0.8266, 0.4067, 0.1812], ["Al", 0.9443, 0.4095, 0.0658], ["N", 0.6952, 0.1394, 0.1981], ["Al", 0.6026, 0.6584, 0.934], ["N", 0.5794, 0.1355, 0.715], ["N", 0.633, 0.4937, 0.9848], ["Al", 0.1613, 0.9609, 0.3107], ["Al", 0.1405, 0.2587, 0.885], ["N", 0.4168, 0.4248, 0.7672], ["N", 0.2119, 0.2456, 0.0447], ["N", 0.089, 0.4753, 0.1118], ["Al", 0.4807, 0.6004, 0.4403], ["N", 0.8127, 0.1823, 0.6497], ["Al", 0.4645, 0.9114, 0.9345], ["N", 0.8985, 0.7247, 0.403], ["Al", 0.1327, 0.4767, 0.2675], ["Al", 0.5955, 0.9038, 0.3965], ["N", 0.2083, 0.8712, 0.4413], ["N", 0.3512, 0.4863, 0.0085], ["Al", 0.0844, 0.9409, 0.5272], ["Al", 0.1473, 0.7389, 0.8733], ["Si", 0.6651, 0.2116, 0.611], ["N", 0.7513, 0.2151, 0.8931], ["N", 0.9075, 0.5057, 0.9294], ["N", 0.0008, 0.482, 0.6429], ["N", 0.2061, 0.7224, 0.0305], ["N", 0.2785, 0.8805, 0.2285], ["N", 0.0247, 0.4573, 0.3857], ["N", 0.5635, 0.9026, 0.2297], ["Al", 0.8322, 0.2356, 0.1809], ["Al", 0.5002, 0.3956, 0.0078], ["N", 0.5456, 0.3827, 0.167], ["Al", 0.1481, 0.5665, 0.6569], ["Al", 0.3383, 0.7891, 0.772], ["N", 0.426, 0.9438, 0.7759], ["N", 0.8758, 0.2259, 0.3408], ["Al", 0.3354, 0.1442, 0.9858], ["N", 0.8396, 0.992, 0.0079], ["Al", 0.2871, 0.2214, 0.2855], ["N", 0.3259, 0.224, 0.6812]]}, "run_times": ["r²SCAN and HSE06 on the channel's crystal in our DFT code (4 atoms): 11 s on 16 vCPUs (Intel Xeon).", "melt and quench of the insulator on the channel with PET-MAD, 10 runs (349 atoms): 967 to 4,512 s each on 16 vCPUs (AMD EPYC, Intel Xeon).", "r²SCAN relaxation of the stack in our DFT code, 10 runs (439 atoms): 383 to 1,269 s each on 16 vCPUs (AMD EPYC, Intel Xeon).", "melt, quench and vibrations of the glass with PET-MAD, on its energy's gradient, 6 runs (132 atoms): 6,051 to 6,151 s each on 4 vCPUs (AMD EPYC).", "r²SCAN relaxation of the glass in our DFT code, 6 runs (132 atoms): 72 to 266 s each on 16 vCPUs (AMD EPYC, Intel Xeon).", "levels of the glass in our DFT code, once with HSE06 and twice with dielectric-dependent PBE0, 6 runs (132 atoms): 98 to 280 s each on 16 vCPUs (AMD EPYC, Intel Xeon)."]}